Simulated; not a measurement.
{"formula": "Sr3Ir4Ga2", "space_group": "C2/m", "property": "relaxed structure and formation energy", "method": {"name": "r²SCAN", "program": "dft", "known_error": "On alloys and other crystals with few anions or none in our tests, it missed measured formation enthalpies by 0.05 eV per atom and volumes by 1.5% on average. Its competing phases and elements may have used any of our builds. Put on one zero, their energies agreed within 0.13 meV per atom in nine of ten, but about one magnetic run in fifty ended in another state."}, "notes": ["A learned potential took the relaxation's first steps, and DFT finished it. No distortion of lower symmetry was looked for, except any that an order of spins or orbitals brings, so the crystal may be unstable against one.", "The values with spin–orbit coupling rest on a further run, with no atom moved. All the others leave it out.", "The hull is built from a list of measured and predicted phases of these elements, in the same method. Most of those were relaxed by a learned potential and then loosely by DFT, which in a few left the potential's cell as it was.", "In our tests the cohesive energies of 22 transition metals missed by 0.4 eV per atom on average, and a compound carries its elements' errors in proportion.", "The states at the Fermi level are averaged over about 0.1 eV.", "A label such as Sr1 counts that element's sites, in the structure's order.", "The formation energy is relative to fcc Sr (ferromagnetic in r²SCAN, unlike the real metal; the moments lower that metal by about 8 meV per Sr atom), fcc Ir and α-Ga.", "Our list of phases has no other structure of this formula, so none was compared."], "values": {"formation_energy_eV_per_atom": -0.477, "energy_above_hull_meV_per_atom": 58, "cohesive_energy_eV_per_atom": 4.87, "band_gap_eV": 0.0, "states_at_fermi_level_per_eV_per_atom": 0.4, "unenhanced_sommerfeld_coefficient_mJ_per_K2_per_mol_of_atoms": 0.94, "density_g_per_cm3": 9.51, "volume_Å3_per_atom": 22.71, "magnetic_order": "none", "formation_energy_with_spin_orbit_eV_per_atom": -0.472, "band_gap_with_spin_orbit_eV": 0.0, "states_at_fermi_level_with_spin_orbit_per_eV_per_atom": 0.36, "dimensions_of_bonding": 3, "is_polar": false, "nearest_neighbours_Å": {"Ir–Ir": 2.48, "Ir–Ga": 2.54, "Sr–Ir": 2.97}, "neighbours": {"Sr1": "8 Ir (2 at 2.97, 2 at 3.50 and 4 at 3.53 Å, the nearest two 180° apart), 4 Ga at 3.67 Å and 4 Sr at 3.90 Å", "Sr2": "6 Ir at 3.18 to 3.28 Å, 4 Ga (1 at 3.28, 1 at 3.35 and 2 at 3.56 Å) and 4 Sr (2 at 3.76 and 2 at 3.90 Å)", "Ir1": "2 Ir at 2.52 and 2.86 Å, 2 Ga at 2.54 Å and 6 Sr at 3.19 to 3.50 Å", "Ir2": "3 Ir (2 at 2.48 and 1 at 2.86 Å), 3 Ga (2 at 2.61 and 1 at 2.64 Å) and 4 Sr (1 at 2.97, 1 at 3.18 and 2 at 3.53 Å)", "Ga": "5 Ir (2 at 2.54, 2 at 2.61 and 1 at 2.64 Å) and 6 Sr at 3.28 to 3.67 Å"}, "lowest_mixture_of_other_formulas": [{"formula": "SrIr2Ga2", "space_group": "Fddd", "share_of_atoms": 0.556, "formation_energy_eV_per_atom": -0.674, "structure_is_by_analogy": true}, {"formula": "SrIr", "space_group": "P6_3/mmc", "share_of_atoms": 0.444, "formation_energy_eV_per_atom": -0.361, "structure_is_by_analogy": true}], "energy_above_that_mixture_meV_per_atom": 58}, "structure": {"cell": {"a": 11.288, "b": 4.283, "c": 8.642, "beta": 101.94}, "sites": [["Sr", "2a", 0, 0, 0], ["Sr", "4i", 0.3685, 0, 0.627], ["Ir", "4i", 0.0779, 0, 0.6279], ["Ir", "4i", 0.2455, 0, 0.9262], ["Ga", "4i", 0.3386, 0, 0.2328]], "relaxed_in": "r²SCAN", "before_relaxation": {"source": "a calculated one from the Alexandria database", "space_group": "C2/m", "cell": {"a": 11.33, "b": 4.3, "c": 8.756, "beta": 102}, "sites": [["Sr", "2a", 0, 0, 0], ["Sr", "4i", 0.3698, 0, 0.6265], ["Ir", "4i", 0.078, 0, 0.6273], ["Ir", "4i", 0.2478, 0, 0.9227], ["Ga", "4i", 0.3358, 0, 0.2313]]}}, "notes_on_the_results": {"notes": ["No lower state came from starting with parallel or opposed spins."]}, "run_times": {"relaxation_and_ground_state": ["The learned potential PET-MAD, first guess at the structure, which DFT may not use (9 atoms): 15 s on 4 vCPUs (AMD EPYC).", "r²SCAN single point, 4 runs (9 atoms): from 10 s (192 k-points, light settings) to 15 s (48 k-points, spin-polarised) on 4 vCPUs (AMD EPYC), summing to 49 s.", "r²SCAN single point, 9 runs: from 9 s (9 atoms, 192 k-points, spin-polarised, light settings) to 27 s (18 atoms, 96 k-points, spin-polarised, light settings) on 16 vCPUs (AMD EPYC), summing to 2.3 min.", "r²SCAN relaxation (9 atoms, 200 k-points, 9 steps): 16 s on 16 vCPUs (AMD EPYC).", "r²SCAN single point with band energies (9 atoms, 225 k-points, bands at 347 k-points): 19 s on 16 vCPUs (AMD EPYC).", "r²SCAN single point with density of states (9 atoms, 108 k-points, 864-point k-mesh for the density of states): 14 s on 16 vCPUs (AMD EPYC).", "r²SCAN+SOC single point with density of states (9 atoms, 108 k-points, 864-point k-mesh for the density of states): 47 s on 16 vCPUs (AMD EPYC).", "Together these used 67 vCPU-minutes."]}}